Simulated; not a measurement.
{"material": "amorphous Al₄₄Hf₃₇Mg₁₉ oxide", "family": "amorphous high-κ oxides", "design": {"base": "Al", "second": "Mg", "second_percent": 19, "third": "Hf", "third_percent": 37, "fourth": null, "fourth_percent": 0, "nitrogen": 0}, "nominal_atomic_percent": {"Al": 16.99, "Hf": 14.29, "Mg": 7.34, "O": 61.39}, "method": "One cell of this glass, which learned potentials quenched from the melt and DFT then relaxed. One cell's values scatter about the glass's. Springs kept the hot anions from pairing. So fast a quench leaves more disorder than a real glass has, and the composition may really crystallise or unmix. VASP then calculated the cells in r²SCAN+rVV10 at one k-point, without spin. A cell counts as relaxed if no force is over 0.15 eV/Å. A learned potential proposes how the ions follow a strain or a field, and directions in which it slides are pinned. That can leave one cell's modulus a fifth too high. The moduli are Voigt's averages, an upper bound. Neighbours are counted within 1.32 times the cation's usual distance to its three nearest anions, and their means are over the cations. The mean bond length averages each kind of bond's median. The formation energy is from the elements' crystals and molecules, whose runs had their own cutoff and k-meshes, with no correction. The electrons' responses are plain r²SCAN's. The spectrum is of independent electrons on a finer mesh, with the empty bands raised by HSE06's shift. Tauc's line is fitted where α is 30,000 to 200,000 per cm, and no gap is given where it ends well below the cells' lowest transitions. The index is at 633 nm, from ε∞ in a finite field, with that spectrum's dispersion.", "check_against_measurements": {"summary": "Against measurements on dense films and bulk glasses of oxides and oxynitrides, this method's mean error, and its root-mean-square error in a change, were: density 1% low and 5% (45 cases); Young's modulus 18% low and 21% (29 cases); index 1% high and 3% (34 cases); dielectric constant κ 3% low and 37% (76 cases); Tauc gap 13% low and 23% (31 cases, and 1 with no value). Over amorphous materials of all sorts, they were 1% high and 2% for 50 bond lengths, and 1% high and 13% for 53 coordination numbers. No formation energy or thermal conductivity was compared.", "properties": {"density": {"bar": "met", "least_change_taken_as_resolved": "12%"}, "Young's modulus": {"bar": "missed, with an error in a change of 21% (23% among films), against a bar of 11% and 64% for predicting no change", "least_change_taken_as_resolved": "26%"}, "refractive index": {"bar": "missed, with an error in a change of 4.1% among films, against a bar of 3.5% and 19% for predicting no change", "least_change_taken_as_resolved": "7%"}, "dielectric constant κ": {"bar": "missed, with an error in a change of 37% (45% among films), against a bar of 15% and 90% for predicting no change", "least_change_taken_as_resolved": "57%"}, "Tauc gap": {"bar": "missed, with an error in a change of 23%, against a bar of 9% and 39% for predicting no change", "least_change_taken_as_resolved": "26%"}, "mean bond length": {"bar": "missed, with an error in a change of 2.7% among films, against a bar of 2% and 22% for predicting no change", "least_change_taken_as_resolved": "4%"}, "mean coordination number": {"bar": "missed, with an error in a change of 13% (15% among films), against a bar of 10% and 69% for predicting no change", "least_change_taken_as_resolved": "17%"}}}, "atoms_in_the_cell": {"Al": 18, "Hf": 14, "Mg": 7, "O": 62}, "density_g_per_cm3": 5.937, "youngs_modulus_gpa": 153.218, "mean_coordination": 5.231, "mean_bond_length_angstrom": 1.973, "formation_energy_ev_per_atom": -3.389, "static_dielectric_constant": 13.011, "refractive_index": 1.852, "tauc_gap_ev": 5.565, "bulk_modulus_gpa": 121.493, "shear_modulus_gpa": 59.396, "electronic_dielectric_constant": 3.355, "hse06_gap_between_levels_at_gamma_ev": 4.799, "failures": [], "structure_from_the_learned_potential": {"cubic_cell_side_angstrom": 10.506, "positions_angstrom": {"Al": [[8.552, 2.166, 9.621], [6.919, 9.454, 5.124], [5.559, 9.404, 8.236], [5.55, 5.22, 8.614], [8.53, 4.922, 7.475], [5.0, 2.178, 8.713], [2.065, 8.14, 5.161], [3.986, 2.538, 5.516], [7.947, 6.463, 4.724], [8.775, 9.741, 7.73], [8.028, 1.37, 3.619], [4.392, 10.001, 5.371], [6.396, 3.128, 0.727], [2.135, 5.122, 5.4], [1.111, 8.862, 9.203], [10.263, 2.698, 1.583], [7.624, 5.391, 1.762], [1.631, 5.137, 0.806]], "Hf": [[5.105, 0.561, 2.342], [2.107, 8.627, 1.953], [8.254, 7.518, 10.005], [4.924, 6.686, 5.255], [4.306, 3.955, 2.861], [2.217, 3.9, 8.223], [1.645, 0.636, 6.804], [1.589, 1.126, 3.531], [6.702, 3.461, 5.821], [9.557, 2.087, 6.843], [10.424, 6.288, 2.806], [5.237, 7.722, 0.46], [9.99, 9.36, 4.722], [0.099, 6.778, 7.415]], "Mg": [[9.643, 4.759, 10.215], [2.873, 2.49, 0.518], [9.917, 3.736, 4.34], [7.783, 8.59, 2.475], [6.967, 10.407, 10.26], [10.092, 10.377, 0.98], [3.405, 7.011, 8.044]], "O": [[6.621, 7.787, 4.48], [3.24, 2.365, 9.084], [2.879, 3.712, 6.217], [4.496, 8.333, 9.171], [5.628, 9.47, 6.495], [2.683, 6.715, 6.088], [3.784, 8.483, 4.81], [5.606, 10.44, 4.207], [8.155, 10.091, 3.796], [2.034, 9.849, 8.129], [5.386, 0.476, 8.92], [8.824, 6.321, 6.298], [6.849, 7.104, 1.587], [5.746, 9.599, 1.132], [3.699, 5.342, 4.218], [9.405, 2.319, 3.05], [3.713, 7.562, 1.591], [3.108, 2.444, 3.822], [9.076, 3.452, 8.519], [1.096, 4.492, 9.781], [1.596, 9.981, 5.012], [9.117, 6.395, 0.96], [6.496, 5.341, 4.974], [6.801, 1.617, 2.444], [3.1, 10.361, 2.599], [9.845, 8.637, 8.716], [7.829, 1.731, 5.363], [8.558, 0.935, 8.283], [1.302, 7.765, 3.591], [9.791, 1.684, 0.241], [9.16, 7.676, 3.76], [6.016, 4.495, 1.948], [0.5, 1.988, 5.111], [6.43, 6.455, 9.698], [8.084, 3.983, 0.67], [10.153, 0.062, 6.604], [7.088, 1.742, 10.39], [1.169, 9.391, 0.343], [8.314, 9.146, 6.136], [0.217, 10.131, 2.861], [3.704, 5.185, 8.708], [0.44, 8.049, 5.972], [6.837, 4.589, 7.534], [9.156, 6.056, 8.782], [0.87, 2.232, 7.735], [5.348, 2.996, 4.437], [1.37, 1.949, 1.72], [8.85, 3.833, 6.018], [3.507, 0.868, 5.961], [0.8, 5.116, 4.212], [7.268, 9.041, 8.771], [4.628, 2.26, 1.375], [0.894, 5.039, 6.958], [8.486, 9.238, 0.682], [5.621, 3.633, 9.625], [5.166, 6.548, 7.149], [3.033, 4.337, 1.359], [8.574, 5.295, 3.358], [1.57, 7.257, 8.73], [0.168, 4.419, 1.636], [1.242, 6.759, 1.303], [5.225, 2.601, 6.955]]}}, "structure_relaxed_by_dft": {"cubic_cell_side_angstrom": 10.507, "positions_angstrom": {"Al": [[8.548, 2.174, 9.63], [6.921, 9.461, 5.121], [5.556, 9.392, 8.228], [5.56, 5.214, 8.628], [8.532, 4.923, 7.466], [5.01, 2.177, 8.715], [2.059, 8.143, 5.163], [3.991, 2.545, 5.513], [7.942, 6.466, 4.725], [8.785, 9.743, 7.726], [8.019, 1.374, 3.617], [4.394, 10.008, 5.348], [6.393, 3.109, 0.746], [2.137, 5.124, 5.405], [1.118, 8.848, 9.2], [10.26, 2.704, 1.589], [7.618, 5.386, 1.763], [1.627, 5.15, 0.796]], "Hf": [[5.107, 0.554, 2.327], [2.083, 8.642, 1.962], [8.26, 7.509, 9.98], [4.922, 6.697, 5.262], [4.296, 3.963, 2.864], [2.218, 3.896, 8.222], [1.654, 0.638, 6.809], [1.602, 1.133, 3.536], [6.702, 3.463, 5.822], [9.563, 2.088, 6.849], [10.422, 6.287, 2.815], [5.238, 7.725, 0.483], [9.99, 9.367, 4.726], [0.106, 6.775, 7.41]], "Mg": [[9.636, 4.762, 10.214], [2.867, 2.497, 0.515], [9.922, 3.734, 4.351], [7.784, 8.58, 2.471], [6.985, 10.399, 10.237], [10.086, 10.375, 0.979], [3.412, 7.008, 8.052]], "O": [[6.623, 7.791, 4.492], [3.245, 2.356, 9.078], [2.887, 3.717, 6.222], [4.506, 8.323, 9.182], [5.621, 9.473, 6.485], [2.678, 6.719, 6.096], [3.775, 8.488, 4.809], [5.618, 10.433, 4.187], [8.162, 10.094, 3.782], [2.046, 9.815, 8.108], [5.391, 0.469, 8.904], [8.827, 6.323, 6.297], [6.822, 7.09, 1.626], [5.755, 9.605, 1.111], [3.698, 5.351, 4.225], [9.407, 2.318, 3.061], [3.704, 7.588, 1.605], [3.097, 2.475, 3.823], [9.075, 3.449, 8.516], [1.087, 4.49, 9.779], [1.586, 9.983, 5.014], [9.102, 6.399, 0.96], [6.49, 5.345, 4.977], [6.793, 1.64, 2.437], [3.11, 10.37, 2.61], [9.855, 8.633, 8.703], [7.828, 1.728, 5.362], [8.57, 0.927, 8.301], [1.286, 7.77, 3.599], [9.789, 1.685, 0.248], [9.156, 7.676, 3.765], [6.018, 4.485, 1.953], [0.505, 1.984, 5.124], [6.444, 6.452, 9.711], [8.088, 3.973, 0.669], [10.161, 0.066, 6.613], [7.081, 1.734, 10.388], [1.17, 9.399, 0.334], [8.315, 9.158, 6.131], [0.238, 10.123, 2.849], [3.711, 5.174, 8.705], [0.436, 8.052, 5.973], [6.838, 4.584, 7.538], [9.16, 6.051, 8.775], [0.878, 2.229, 7.744], [5.348, 2.997, 4.432], [1.369, 1.962, 1.731], [8.848, 3.832, 6.016], [3.499, 0.875, 5.925], [0.802, 5.116, 4.218], [7.271, 9.029, 8.757], [4.617, 2.257, 1.377], [0.895, 5.029, 6.955], [8.488, 9.227, 0.674], [5.62, 3.628, 9.636], [5.169, 6.548, 7.156], [3.027, 4.349, 1.355], [8.572, 5.295, 3.364], [1.574, 7.236, 8.746], [0.167, 4.426, 1.637], [1.232, 6.773, 1.304], [5.222, 2.6, 6.954]]}}, "run_times": ["melt and quench on the learned potential PET-MAD-S 1.6 (with VASP's single points, to correct its pressure), 6 runs (96 to 104 atoms): 7,247 to 7,843 s each on 4 vCPUs (AMD EPYC).", "r²SCAN+rVV10 relaxation in VASP, 6 runs (96 to 104 atoms): 336 to 429 s each on 16 vCPUs (AMD EPYC).", "r²SCAN response to a field in VASP, 4 runs (96 to 104 atoms): 905 to 1,572 s each on 16 vCPUs (AMD EPYC, Intel Xeon).", "r²SCAN+rVV10 force constants in VASP, 4 runs (96 to 104 atoms): 483 to 888 s each on 16 vCPUs (AMD EPYC, Intel Xeon).", "r²SCAN+rVV10 elastic constants in VASP, 6 runs (96 to 104 atoms): 642 to 934 s each on 16 vCPUs (AMD EPYC, Intel Xeon).", "HSE06 levels in VASP, 4 runs (96 to 104 atoms): 144 to 238 s each on 16 vCPUs (AMD EPYC, Intel Xeon).", "r²SCAN optical spectrum in VASP, 4 runs (96 to 104 atoms): 351 to 735 s each on 16 vCPUs (AMD EPYC, Intel Xeon)."]}